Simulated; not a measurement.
{"property": "hyperfine couplings of a paramagnetic defect, as ESR and ENDOR would see them", "host": "wurtzite GaN", "formula": "GaN", "defect": "a vacancy of Ga next to a vacancy of N", "symbol": "v_Ga–v_N", "charge": 1, "spin_S": "1/2", "method": "Every coupling is calculated by DFT, and not measured, in the plane-wave PAW program VASP 6.6.1 (a patched build), with the tensors as in Szász, Hornos, Marsman and Gali (Phys. Rev. B 88, 075202). Each is under its method's name: the screened hybrid HSE06; DD-PBE0, an unscreened hybrid with a share of 1/ε∞ = 0.184 of exact exchange (with ε∞ from r²SCAN in our DFT code); the meta-GGA r²SCAN; or the GGA PBEsol. With less exact exchange a trapped carrier tends to spread further. The cell has 156 sites, on r²SCAN's lattice from our DFT code, with the Γ point alone, a cutoff of 405 eV and the PAW files Ga_d_GW and N. The starting structure and the spin came from an earlier search over sites, shapes and spins, in r²SCAN and HSE06 in our DFT code. HSE06 relaxed it at that spin, aiming at forces under 0.05 eV/Å. Each method was then made self-consistent at that one structure and spin, from HSE06's orbitals. To show the one k-point's error, which is probably smaller in the hybrids, PBEsol was also run on a 2×2×2 Monkhorst–Pack mesh. The contact term includes VASP's perturbative term for the core's polarisation at N, which VASP finds with a GGA's potential in every method. It leaves out the frozen core's polarisation at Ga. The calculation is scalar-relativistic, with no spin–orbit coupling, and so has no g shift and no orbital term. It has no vibrations either. Nuclear spins, moments and abundances are from EasySpin's table, after Stone (IAEA INDC(NDS)-0658 and 0650).", "lab_check": "For nuclei other than transition-metal guests' own, the method passed its check against 73 measured couplings of 45 centres: HSE06's median error in a coupling's size was 7%, with 65 within 30%. DD-PBE0's was 7%, r²SCAN's 10% and PBEsol's 19%. HSE06's median error in 16 measured quadrupole couplings' sizes was 8%, and 58 of 71 centres had the point group of their source's model. Signs weren't checked, and many of the measured values were read from abstracts or from others' tables. Another 8 measured centres have no finished calculation.", "known_error": "In tests in HSE06 on a few centres, the largest coupling of the atom with the most spin changed by up to 7% in a cell twice as large (5 centres, in SiC, AlN, Si₃N₄ and HfO₂), by up to 3% with a higher cutoff and finer grids (9 centres), and by under 1% when relaxed further (10). In the first two of those tests, weaker couplings changed by up to 11% and 6%. All of those were at the Γ point. For five more centres in smaller cells of InGaZnO₄, In₂O₃ and ZnO, three of them at a mean-value point, the higher cutoff and finer grids changed none by over 4%. In narrower gaps the spin reaches further, and the errors are larger: for Se⁺ in Si, in PBEsol, 512 sites on a mesh changed the nearest Si's coupling by about 20%, and a weaker one by over a factor of two. Each PAW file was tested on a few small radicals or free ions, against all-electron X2C in PySCF in the same functional, with the coupling's operator by our own code. Each isotope below has VASP's error in a for the worst test with s-like spin, and for the worst with pure p or d spin, whose a comes from polarisation alone, where there was such a test. Those errors are percentages of the all-electron HSE06 value, and a positive one lies on the side away from zero. With p or d spin, much of r²SCAN's and PBEsol's difference from HSE06 in a is this error in the core's treatment, so b and the atoms' spins compare the functionals more fairly. The field gradients weren't tested in that way. Quadrupole couplings of B, Zn, Ga, Ge and In may be somewhat off. Searching 61 defects again, with three times the random moves, found a lower state at 7 of their 183 stable charges (4%).", "definitions": "Couplings are for H = S·A·I, with the state's whole spin S, and include the sign of the isotope's magnetic moment. The isotropic part a is the contact term. The axial part b is half of the dipolar principal value of largest size, so an axial tensor has a + 2b along its axis and a − b across it. At g = 2, 28.0 MHz splits a line by 1 mT. Vzz is the electric field gradient's principal value of largest size, and η is |Vxx − Vyy|/|Vzz|. In the methods other than HSE06, b and Vzz are from the principal values whose axes lie nearest to HSE06's. An atom's spin is the net spin, in electrons, of all the space that is nearer to it than to any other atom, so a vacancy's is shared among its neighbours. The parts by angular momentum are those within its PAW sphere, which misses much of a diffuse orbital and can take in some of a neighbour's. Places are in Å from the defect's middle. They and the axes are in the Cartesian frame of the primitive cell below. A small v is a vacancy.", "structure_in_HSE06": {"in_words": "A 4-fold site of N is empty. A 4-fold site of Ga is empty. The two empty sites are 1.95 Å apart.", "atoms_as_element_x_y_z_spin": ["N -0.79 -0.43 2.36 0.03", "N -0.79 -2.38 -0.37 0.03", "N -2.60 0.58 -0.41 0.85", "Ga 2.69 -0.67 0.46 0.00", "Ga 0.79 2.67 0.47 0.00", "Ga 0.78 0.44 -2.75 0.00"]}, "spin_on_all_atoms_by_element": {"HSE06": {"Ga": -0.01, "N": 1.01}, "DD-PBE0": {"Ga": -0.01, "N": 1.01}, "r²SCAN": {"Ga": -0.02, "N": 1.02}, "PBEsol": {"Ga": 0.01, "N": 0.99}, "PBEsol on the mesh": {"Ga": 0.01, "N": 0.99}}, "isotopes": {"¹⁴N": {"I": "1", "γ/2π_MHz/T": 3.078, "Q_barn": 0.02044, "natural_abundance_percent": 99.632, "tests_on_radicals": {"with s-like spin": {"all_electron_a_in_HSE06_MHz": 127, "VASP's_error_percent": {"HSE06": 2, "r²SCAN": 13, "PBEsol": 5}}, "with pure p spin": {"all_electron_a_in_HSE06_MHz": 26.2, "VASP's_error_percent": {"HSE06": 6, "r²SCAN": 67, "PBEsol": 22}}, "VASP's_error_in_b_in_HSE06_percent": 3}}, "⁶⁹Ga": {"I": "3/2", "γ/2π_MHz/T": 10.248, "Q_barn": 0.171, "natural_abundance_percent": 60.108, "tests_on_radicals": {"with s-like spin": {"all_electron_a_in_HSE06_MHz": 1783, "VASP's_error_percent": {"HSE06": -1, "r²SCAN": -3, "PBEsol": 0}}, "with pure p spin": {"all_electron_a_in_HSE06_MHz": -310, "VASP's_error_percent": {"HSE06": 22, "r²SCAN": 31, "PBEsol": 5}}, "VASP's_error_in_b_in_HSE06_percent": -2}}}, "about_the_shells": "No symmetry was imposed on the runs. The approximate point group has those of the crystal's operations that keep the nearby atoms within 0.07 Å (0.2 Å in a flexible network, if its bonds match), and the main spins and their couplings within 15%, in HSE06 or on a mesh if one was run. Spins and tensors are averaged over it, since the supercell and its k-point often have less symmetry than the defect. Where they split like nuclei by more than that, the group found is too low. A shell is the nuclei of one element that lie about as far from the defect's middle and whose principal values match within about 5% of the largest, by symmetry or by chance. Its values are their mean, and its place, neighbours and axis are those of one of them. Only the defect's own atoms, those with the most spin and the most strongly coupled are given, and none that lies nearly as close to the defect's image in the next cell. The values are for one frozen structure, whose spin can be gathered on fewer atoms than ESR finds. A real centre that hops or tunnels between like distortions shows their average, and one on another of the host's sites may differ.", "approximate_point_group": "C1", "shells": [{"nucleus": "¹⁴N", "count": 1, "role": "the one with the most spin in HSE06", "place_Å": "-2.60 0.58 -0.41", "neighbours": "3 Ga at 1.92 to 1.93 Å", "spin_on_each_atom": {"HSE06": 0.845, "DD-PBE0": 0.811, "r²SCAN": 0.778, "PBEsol": 0.614, "PBEsol on the mesh": 0.614}, "spin_in_its_sphere_in_HSE06": {"s": 0.024, "p": 0.537}, "isotropic_a_MHz": {"HSE06": 37.5, "DD-PBE0": 34.2, "r²SCAN": 59.6, "PBEsol": 23.7, "PBEsol on the mesh": 23.9}, "core's_part_of_a_in_HSE06_MHz": -39.0, "axial_b_MHz": {"HSE06": 38.3, "DD-PBE0": 37.1, "r²SCAN": 36.0, "PBEsol": 27.8, "PBEsol on the mesh": 27.8}, "principal_values_in_HSE06_MHz": [114, -0.8, -0.75], "axis_of_b_in_HSE06": "0.81 -0.49 0.33", "quadrupole_coupling_eQVzz/h_MHz": {"HSE06": 4.18, "DD-PBE0": 3.93, "r²SCAN": 3.6, "PBEsol": 2.22, "PBEsol on the mesh": 2.21}, "η_in_HSE06": 0.06}, {"nucleus": "⁶⁹Ga", "count": 1, "place_Å": "-2.39 2.32 0.37", "from_the_nearest_atom_with_the_most_spin_Å": 1.92, "neighbours": "4 N at 1.92 to 1.95 Å", "spin_on_each_atom": {"HSE06": -0.004, "DD-PBE0": -0.003, "r²SCAN": -0.006, "PBEsol": -0.001, "PBEsol on the mesh": -0.001}, "spin_in_its_sphere_in_HSE06": {"s": -0.006, "p": -0.01, "d": 0.01}, "isotropic_a_MHz": {"HSE06": -109, "DD-PBE0": -104, "r²SCAN": -109, "PBEsol": -82.6, "PBEsol on the mesh": -80.4}, "axial_b_MHz": {"HSE06": 1.29, "DD-PBE0": 1.18, "r²SCAN": 0.94, "PBEsol": 0.93, "PBEsol on the mesh": 0.96}, "principal_values_in_HSE06_MHz": [-111, -109, -106], "axis_of_b_in_HSE06": "0.70 0.48 0.52", "quadrupole_coupling_eQVzz/h_MHz": {"HSE06": -12.1, "DD-PBE0": -12.1, "r²SCAN": -12.0, "PBEsol": -12.8, "PBEsol on the mesh": -12.7}, "η_in_HSE06": 0.21}, {"nucleus": "⁶⁹Ga", "count": 1, "place_Å": "-2.40 0.45 -2.32", "from_the_nearest_atom_with_the_most_spin_Å": 1.93, "neighbours": "4 N at 1.93 to 1.95 Å", "spin_on_each_atom": {"HSE06": -0.001, "DD-PBE0": -0.001, "r²SCAN": -0.003, "PBEsol": 0.001, "PBEsol on the mesh": 0.002}, "spin_in_its_sphere_in_HSE06": {"s": -0.006, "p": -0.01, "d": 0.011}, "isotropic_a_MHz": {"HSE06": -99.2, "DD-PBE0": -94.3, "r²SCAN": -101, "PBEsol": -75.1, "PBEsol on the mesh": -74.9}, "axial_b_MHz": {"HSE06": 3.95, "DD-PBE0": 3.88, "r²SCAN": 3.66, "PBEsol": 3.5, "PBEsol on the mesh": 3.56}, "principal_values_in_HSE06_MHz": [-105, -101, -91.3], "axis_of_b_in_HSE06": "0.68 -0.41 -0.60", "quadrupole_coupling_eQVzz/h_MHz": {"HSE06": 8.18, "DD-PBE0": 7.95, "r²SCAN": 7.54, "PBEsol": 7.28, "PBEsol on the mesh": 7.26}, "η_in_HSE06": 0.24}, {"nucleus": "⁶⁹Ga", "count": 1, "place_Å": "-4.00 -0.50 0.35", "from_the_nearest_atom_with_the_most_spin_Å": 1.93, "neighbours": "4 N at 1.93 to 1.96 Å", "spin_on_each_atom": {"HSE06": -0.006, "DD-PBE0": -0.005, "r²SCAN": -0.007, "PBEsol": -0.003, "PBEsol on the mesh": -0.003}, "spin_in_its_sphere_in_HSE06": {"s": -0.006, "p": -0.012, "d": 0.008}, "isotropic_a_MHz": {"HSE06": -98.8, "DD-PBE0": -94.0, "r²SCAN": -98.4, "PBEsol": -75.7, "PBEsol on the mesh": -74.4}, "axial_b_MHz": {"HSE06": 0.89, "DD-PBE0": 0.85, "r²SCAN": 1.12, "PBEsol": 1.41, "PBEsol on the mesh": 1.27}, "principal_values_in_HSE06_MHz": [-100, -99.4, -97.1], "axis_of_b_in_HSE06": "-0.55 0.68 -0.48", "quadrupole_coupling_eQVzz/h_MHz": {"HSE06": 14.4, "DD-PBE0": 14.2, "r²SCAN": 13.8, "PBEsol": 13.3, "PBEsol on the mesh": 13.1}, "η_in_HSE06": 0.23}, {"nucleus": "¹⁴N", "count": 1, "place_Å": "-3.98 3.23 -0.31", "from_the_nearest_atom_with_the_most_spin_Å": 2.98, "neighbours": "4 Ga at 1.95 Å", "spin_on_each_atom": {"HSE06": 0.037, "DD-PBE0": 0.039, "r²SCAN": 0.041, "PBEsol": 0.043, "PBEsol on the mesh": 0.04}, "spin_in_its_sphere_in_HSE06": {"s": 0.002, "p": 0.027}, "isotropic_a_MHz": {"HSE06": 4.29, "DD-PBE0": 3.9, "r²SCAN": 4.72, "PBEsol": 2.91, "PBEsol on the mesh": 3.51}, "core's_part_of_a_in_HSE06_MHz": -2.05, "axial_b_MHz": {"HSE06": 2.15, "DD-PBE0": 2.26, "r²SCAN": 2.37, "PBEsol": 2.35, "PBEsol on the mesh": 2.14}, "principal_values_in_HSE06_MHz": [8.6, 2.13, 2.13], "axis_of_b_in_HSE06": "-0.58 0.82 -0.04", "quadrupole_coupling_eQVzz/h_MHz": {"HSE06": -0.12, "DD-PBE0": -0.13, "r²SCAN": -0.12, "PBEsol": -0.11, "PBEsol on the mesh": -0.09}, "η_in_HSE06": 0.67}, {"nucleus": "¹⁴N", "count": 1, "place_Å": "-5.58 0.45 -0.32", "from_the_nearest_atom_with_the_most_spin_Å": 2.98, "neighbours": "4 Ga at 1.94 to 1.96 Å", "spin_on_each_atom": {"HSE06": 0.034, "DD-PBE0": 0.036, "r²SCAN": 0.037, "PBEsol": 0.039, "PBEsol on the mesh": 0.037}, "spin_in_its_sphere_in_HSE06": {"s": 0.002, "p": 0.025}, "isotropic_a_MHz": {"HSE06": 4.4, "DD-PBE0": 4.07, "r²SCAN": 4.79, "PBEsol": 3.17, "PBEsol on the mesh": 3.37}, "core's_part_of_a_in_HSE06_MHz": -1.87, "axial_b_MHz": {"HSE06": 1.99, "DD-PBE0": 2.08, "r²SCAN": 2.14, "PBEsol": 2.07, "PBEsol on the mesh": 1.98}, "principal_values_in_HSE06_MHz": [8.38, 2.41, 2.4], "axis_of_b_in_HSE06": "0.99 -0.12 0.04", "quadrupole_coupling_eQVzz/h_MHz": {"HSE06": 0.06, "DD-PBE0": 0.05, "r²SCAN": 0.06, "PBEsol": 0.07, "PBEsol on the mesh": 0.08}}, {"nucleus": "⁶⁹Ga", "count": 1, "place_Å": "-5.56 2.29 0.32", "from_the_nearest_atom_with_the_most_spin_Å": 3.5, "neighbours": "4 N at 1.94 to 1.95 Å", "spin_on_each_atom": {"HSE06": -0.002, "DD-PBE0": -0.001, "r²SCAN": -0.002, "PBEsol": -0.001, "PBEsol on the mesh": -0.001}, "spin_in_its_sphere_in_HSE06": {"p": -0.001}, "isotropic_a_MHz": {"HSE06": -7.19, "DD-PBE0": -7.36, "r²SCAN": -8.78, "PBEsol": -8.78, "PBEsol on the mesh": -8.7}, "axial_b_MHz": {"HSE06": 0.45, "DD-PBE0": 0.44, "r²SCAN": 0.47, "PBEsol": 0.39, "PBEsol on the mesh": 0.41}, "principal_values_in_HSE06_MHz": [-7.81, -7.48, -6.29], "axis_of_b_in_HSE06": "0.85 -0.49 -0.19", "quadrupole_coupling_eQVzz/h_MHz": {"HSE06": -2.26, "DD-PBE0": -2.27, "r²SCAN": -2.29, "PBEsol": -2.44, "PBEsol on the mesh": -2.53}, "η_in_HSE06": 0.37}, {"nucleus": "¹⁴N", "count": 2, "place_Å": "-0.79 -0.43 2.36", "from_the_nearest_atom_with_the_most_spin_Å": 3.45, "neighbours": "3 Ga at 1.85 to 1.87 Å", "spin_on_each_atom": {"HSE06": 0.029, "DD-PBE0": 0.038, "r²SCAN": 0.052, "PBEsol": 0.095, "PBEsol on the mesh": 0.099}, "spin_in_its_sphere_in_HSE06": {"s": 0.002, "p": 0.021}, "isotropic_a_MHz": {"HSE06": 4.15, "DD-PBE0": 4.55, "r²SCAN": 6.56, "PBEsol": 6.6, "PBEsol on the mesh": 6.74}, "core's_part_of_a_in_HSE06_MHz": -1.53, "axial_b_MHz": {"HSE06": 1.62, "DD-PBE0": 2.04, "r²SCAN": 2.68, "PBEsol": 4.36, "PBEsol on the mesh": 4.49}, "principal_values_in_HSE06_MHz": [7.39, 2.55, 2.52], "axis_of_b_in_HSE06": "0.26 -0.22 0.94", "quadrupole_coupling_eQVzz/h_MHz": {"HSE06": -1.93, "DD-PBE0": -1.87, "r²SCAN": -1.72, "PBEsol": -1.44, "PBEsol on the mesh": -1.38}, "η_in_HSE06": 0.1}], "agreement_between_methods": {"about": "Each is against HSE06. The overlap is 1 − Σ|s − s′|/Σ(|s| + |s′|) over all atoms, and is 1 where their spins are the same. The counts and the mean are over the shells above that have a principal value of 5 MHz or more in HSE06, and the mean is of the changes' sizes, in the principal value whose axis lies nearest to that of HSE06's largest.", "DD-PBE0": {"overlap_of_the_atoms'_spins": 0.97, "shells_with_the_same_sign_of_a": "8 of 8", "same_strongest_shell": true, "mean_change_in_the_largest_principal_value_percent": 5}, "r²SCAN": {"overlap_of_the_atoms'_spins": 0.93, "shells_with_the_same_sign_of_a": "8 of 8", "same_strongest_shell": true, "mean_change_in_the_largest_principal_value_percent": 15}, "PBEsol": {"overlap_of_the_atoms'_spins": 0.78, "shells_with_the_same_sign_of_a": "8 of 8", "same_strongest_shell": false, "mean_change_in_the_largest_principal_value_percent": 31}}, "host_crystal": {"space_group": "P6_3mc", "primitive_cell_Å": ["3.1839 0.0000 0.0000", "-1.5920 2.7574 0.0000", "0.0000 0.0000 5.1846"], "supercell_matrix": [[3, -1, 1], [-2, -3, 2], [1, -2, -2]], "nearest_image_Å": 12.6}, "run_times": ["a rough start in PBEsol or PBEsol+U, an HSE06 relaxation, and the couplings in HSE06 and then in the three other methods, and in PBEsol on a mesh, in VASP (154 atoms): 7,327 s on 32 vCPUs (AMD EPYC)."]}